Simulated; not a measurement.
{"formula": "ZnSnSbP", "space_group": "Cc", "property": "dielectric response", "method": {"name": "r²SCAN perturbation theory for the field, and r²SCAN+rVV10 finite displacements for the vibrations, at 0 K", "program": "dft", "known_error": "In our tests against measurements, in r²SCAN, electronic permittivities of main-group and closed-shell compounds were typically 4% too high (65 crystals), and static ones under 20 were 4% off (85, mostly measured at room temperature)."}, "notes": ["In our tests on crystals that have gaps under 1.5 eV and no Pb or Bi, the electronic permittivity was up to 40% off.", "The indices and the reflectance, at normal incidence, hold well below the gap and above the vibrations, and the polarisability is by Clausius and Mossotti's relation. A single permittivity is a mean over directions, and the single index and the reflectance follow from the mean electronic permittivity. The principal indices are listed lowest first, and the birefringence is their spread.", "Tensors have x along a and y in the plane of a and b, and a Born tensor is that of the atom at its site's listed position, with a row for each direction of the field.", "The listed frequencies are harmonic, at Γ and transverse, with each degenerate set given once. Stability away from Γ wasn't calculated.", "The static permittivity is for a cell that keeps its shape, so it leaves out any part from a piezoelectric strain.", "The values leave out spin–orbit coupling.", "The remaining notes are on the crystal's structure and ground state.", "Without spin–orbit coupling, a narrow gap in r²SCAN+rVV10 of a compound of Sb, Te, Hg or Tl can be too wide as well as too narrow."], "caution": "Some of these results are doubtful; see the notes after them.", "values": {"static_permittivity": 16.0, "electronic_permittivity": 14.0, "ionic_permittivity": 1.99, "refractive_index": 3.75, "principal_refractive_indices": [3.556, 3.728, 3.942], "birefringence": 0.386, "reflectance_below_the_gap": 0.335, "electronic_polarisability_Å3_per_formula_unit": 20.4, "static_permittivity_tensor": [[15.9, 0, -1.5], [0, 15.8, 0], [-1.5, 0, 16.4]], "electronic_permittivity_tensor": [[14.0, 0, -1.4], [0, 13.9, 0], [-1.4, 0, 14.2]], "born_charges_e": [{"site": "Zn", "mean": 1.7, "tensor": [[1.76, -0.2, -0.01], [0.12, 1.7, 0.03], [-0.09, -0.09, 1.64]]}, {"site": "Sn", "mean": 2.2, "tensor": [[2.16, -0.34, -0.15], [0.35, 2.18, 0.11], [0.02, 0.13, 2.26]]}, {"site": "Sb", "mean": -1.38, "tensor": [[-1.5, 0.08, 0.1], [0.31, -1.46, -0.38], [0.17, -0.57, -1.19]]}, {"site": "P", "mean": -2.52, "tensor": [[-2.42, -0.18, 0.06], [-0.11, -2.42, 0.22], [-0.1, 0.18, -2.71]]}], "infrared_active_frequencies_cm-1": [60, 60, 85, 86, 90, 92, 160, 160, 172, 172, 178, 190, 190, 192, 193, 299, 300, 320, 322, 330, 331], "permittivity_that_each_adds": [0.03, 0.01, 0.01, 0.01, 0.02, 0.09, 0.01, 0.02, 0.07, 0.05, 0.02, 0.02, 0.19, 0.17, 0.06, 0.24, 0.2, 0.03, 0.38, 0.15, 0.23], "other_optical_frequencies_cm-1": [], "highest_polar_longitudinal_frequency_cm-1": 343}, "structure": {"cell": {"a": 8.429, "b": 8.431, "c": 7.268, "beta": 125.34}, "sites": [["Zn", "4a", 0, 0.1494, 0], ["Sn", "4a", 0.0378, 0.3886, 0.5008], ["Sb", "4a", 0.1316, 0.1097, 0.7513], ["P", "4a", 0.1564, 0.3652, 0.2499]], "relaxed_in": "r²SCAN+rVV10", "starting_structure": "a calculated one from the Open Quantum Materials Database"}, "ground_state": {"method": "r²SCAN+rVV10", "program": "dft", "energy_above_hull_meV_per_atom": 24, "magnetic_order": "none"}, "notes_on_the_results": {"notes": ["The least direct gap is only 0.59 eV in r²SCAN, whose gaps are usually too narrow, so the electronic permittivity and the figures that follow from it may be too large. In our tests r²SCAN's ε∞ was 7% above measurement in GaAs, but 29% in Cu₂O, whose band edge has d states.", "Of the 1.99 that the ions add to the mean permittivity, 0.38 comes from the vibration at 322 cm⁻¹ (kinetic energy 82% P and 15% Sn), 0.24 from that at 299 cm⁻¹ (87% P) and 0.23 from that at 331 cm⁻¹ (78% P and 20% Zn). The lowest vibration that adds 0.1 or more is at 190 cm⁻¹ (42% Sb, 29% Sn and 28% Zn), and adds 0.19. The polar vibrations' mean frequency, weighted by what each adds and taken over inverse squares, is 217 cm⁻¹. That leaves out those under 92 cm⁻¹, which together add only 0.07.", "The lowest optical vibration's kinetic energy is 41% Sb, 32% Sn and 24% Zn, and the highest one's 78% P and 20% Zn."]}, "run_times": {"this_property": ["r²SCAN+rVV10 finite-difference Γ-point phonons with their ground state (8 atoms, 200 k-points): 1.9 min on 16 vCPUs (AMD EPYC).", "r²SCAN DFPT permittivity and Born charges with their ground state (8 atoms, 200 k-points, further k-points of its own for the field's response): 2.3 min on 16 vCPUs (AMD EPYC).", "Together these used 68 vCPU-minutes."]}}